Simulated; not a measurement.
{"formula": "ScCoBC", "space_group": "P4/nmm", "property": "orbital make-up of the electronic states", "method": {"name": "r²SCAN, with Löwdin's projections of the states", "program": "our DFT code", "known_error": "In our tests on 61 crystals, our DFT code and VASP agreed within 0.05 eV on a centre and 1 point on a share nine times in ten, but another choice of orbitals often changes a share by 10 to 60% of itself, and typically moves a centre by 0.1 eV, or by 0.3 for an early metal's d and 0.7 for a metal's p."}, "notes": ["Our DFT code projects the states on free atoms' orbitals, made orthogonal by Löwdin's method, and our own script averages over energy, so counts and shares are approximate.", "A shell's centre is the mean energy of the middle 80% of its filled states, over all its element's atoms, and its marks are the means around their 10% and 90% points. Its count includes its share of the bonds, so a formally empty shell has one too.", "Energies are from the Fermi level, and states are counted down to −12 eV, or −17 for Sc 3d, B 2p and C 2p. A shell may have gaps between its marks, so its centre is a mean and needn't be a level. Weight in a distant band can pull a mark far out, and the centre too.", "Densities of states are of both spins, and are converged to about 5%, except beside narrow peaks and in dips. Those at the Fermi level are averaged over about 0.1 eV, so beside a steep edge they take in its tail.", "The rest of the states lies in shells that aren't named, such as most elements' outer s, or in no orbital, as between the atoms. Most metals' empty p shells aren't projected on, so their neighbours' counts and shares take in part of that weight.", "The d shell of Sc is wide enough to take in part of the neighbours' states, so its weight in the filled states and at the Fermi level can be too high.", "The remaining notes are on the crystal's structure and ground state.", "r²SCAN puts the magnetic metals Cr, Fe and Co too low in energy beside many of their compounds, so one that has been made can seem unstable, most of all where that element is among its competing phases.", "r²SCAN can give a metal moments that are too large, or that the real one lacks, and can choose the wrong order."], "values": {"filled_shells": {"Sc 3d": {"electrons_per_atom": 1.7, "centre_eV": -2.87, "lower_mark_eV": null, "upper_mark_eV": -0.7}, "Co 3d": {"electrons_per_atom": 7.7, "centre_eV": -2.61, "lower_mark_eV": -4.9, "upper_mark_eV": -0.8}, "B 2p": {"electrons_per_atom": 2.6, "centre_eV": null, "lower_mark_eV": null, "upper_mark_eV": -1.7}, "C 2p": {"electrons_per_atom": 3.4, "centre_eV": -2.95, "lower_mark_eV": -6.0, "upper_mark_eV": -0.9}}, "states_at_the_fermi_level_per_eV_per_atom": 0.43, "mean_states_per_eV_per_atom_in_ranges_from_the_fermi_level": {"−1.5 to 0 eV": 0.52, "−0.3 to 0 eV": 0.39, "0 to 0.3 eV": 0.53, "0 to 1.5 eV": 0.39}, "shares_at_the_fermi_level_percent": {"Co 3d": 66, "Sc 3d": 11, "C 2p": 10, "B 2p": 9, "the rest": 5}, "states_at_the_fermi_level_per_eV_per_atom_of_its_element": {"Sc 3d": 0.18, "Co 3d": 1.12, "B 2p": 0.15, "C 2p": 0.18}}, "structure": {"origin_choice": 2, "cell": {"a": 3.333, "c": 7.71}, "sites": [["Sc", "2c", 0.25, 0.25, 0.3503], ["Co", "2a", 0.75, 0.25, 0], ["B", "2c", 0.25, 0.25, 0.8308], ["C", "2c", 0.25, 0.25, 0.6399]], "relaxed_in": "r²SCAN", "starting_structure": "a calculated one from the Alexandria database"}, "ground_state": {"method": "r²SCAN", "program": "our DFT code", "energy_above_hull_meV_per_atom": 35, "magnetic_order": "antiferromagnetic"}, "notes_on_the_results": {"notes": ["Part of B 2p lies far down, among the s bands, which pull its lower mark down to −9.3 eV, and can pull its centre too, which comes out at −4.61 eV, so neither is given as a value.", "Part of Sc 3d lies far down, among the s bands, which pull its lower mark down to −8.6 eV, so that isn't given as a value.", "Within 1.5 eV of the Fermi level the density of states, per eV and atom and averaged over about 0.1 eV, is highest (0.72) at −1.20 eV. Within 1.5 eV of the Fermi level it is lowest (0.27) at +1.20 eV."]}, "run_times": {"this_property": ["Our DFT code, r²SCAN single point with density of states (16 atoms, 363 k-points, 2,000-point k-mesh for the density of states, spin-polarised): 73 s on 16 vCPUs (Intel Xeon)."]}}